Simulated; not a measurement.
{"title": "First ligand exchange, on hydroxylated monoclinic HfO₂(-111), with 2.3 terminal OH and 2.3 bridging OH per nm²: Ru(EtCp)₂ binds at O–H and loses EtCp as EtCpH", "sort": "first ligand exchange", "process": "Steps of this sort occur in a precursor's half-cycle of atomic layer deposition. These molecules and this surface are one of many combinations that were calculated for comparison, and need not be a working process.", "equation": "O–H* + Ru(EtCp)₂ → O–Ru(EtCp)* + EtCpH", "notation": "A star marks what is bound to the surface. EtCp is ethylcyclopentadienyl.", "surface": "hydroxylated monoclinic HfO₂(-111), with 2.3 terminal OH and 2.3 bridging OH per nm²", "molecules": ["Ru(EtCp)₂, bis(ethylcyclopentadienyl)ruthenium", "EtCpH, 1-ethylcyclopentadiene"], "series": [{"series": "on several surfaces: Ru(EtCp)₂ binds at X–H and loses EtCp as EtCpH", "what_changes": "the surface", "here": "hydroxylated monoclinic HfO₂(-111), with 2.3 terminal OH and 2.3 bridging OH per nm²"}, {"series": "on hydroxylated monoclinic HfO₂(-111), with 2.3 terminal OH and 2.3 bridging OH per nm²: M(EtCp)₂ binds at O–H and loses EtCp as EtCpH", "what_changes": "the central atom M", "here": "Ru"}, {"series": "on hydroxylated monoclinic HfO₂(-111), with 2.3 terminal OH and 2.3 bridging OH per nm²: RuL₂ binds at O–H and loses L as HL", "what_changes": "the ligand L", "here": "EtCp"}], "method": {"slab": "The slab was cut from the bulk crystal, with 3 trilayers, of which the lowest is held. Water was split on it, at places that were sought with the learned potential PET-MAD and ranked in r²SCAN+rVV10. Its back has the same ending, which is held too. The cell has r²SCAN+rVV10's own lattice constants. A terminal OH can lean over to bridge two Hf at almost no change of energy, so an adsorbate can move it. On the like face of ZrO₂ every OH is bridging. For this record DFT relaxed all but the 45 held atoms of the slab's 126 (Hf₃₆H₁₂O₇₈), in a periodic cell of 11.87 by 12.09 Å at 114° (1.31 nm²) that is 30 Å high.", "dft": "Plane-wave PAW DFT in our DFT code, with a cutoff of 540 eV (around which the plane waves fade out), the Γ point alone, Gaussian smearing of 0.01 eV and a dipole correction. Each gas is one molecule in a box, at the same cutoff. Structures were converged on r²SCAN+rVV10's own forces, to 0.03 eV/Å unless a doubt says otherwise, by our optimiser, in which a learned potential only chooses the next point. Each energy is then a single point with a search for lower electronic states, magnetic ones included. The values in HSE06-D3(BJ), rev-vdW-DF2, RPBE and ωB97M-V are such single points on r²SCAN+rVV10's structures, and not those methods' own minima or saddles. RPBE has no dispersion term, so can put a state that dispersion binds, as it does a large adsorbed molecule, far too high.", "search": "Paths were searched with the potential PET-MAD (PET-MAD-S 1.6, learned from r²SCAN without spin), with D3(BJ) added. From 26 choices of reacting atoms it relaxed 312 poses with the bonds half made, tried to climb from 35 of them to saddles, and drove the bonds from 20 other starts, and found 41 paths, repeats included. The choices were of these sorts: at an OH bonded to one Hf, with that group's own hydrogen; at an OH bonded to two Hf, with that group's own hydrogen; at an OH bonded to two Hf, with the proton of a neighbour, an OH bonded to one Hf; at an OH bonded to one Hf, with the proton of a neighbour, an OH bonded to two Hf; at an O atom bonded to three Hf, with the proton of a neighbour, an OH bonded to two Hf; at an O atom bonded to three Hf, with the proton of a neighbour, an OH bonded to one Hf; at an OH bonded to one Hf, with that group's own hydrogen, from a start that also touches an O atom bonded to three Hf; at an OH bonded to two Hf, with that group's own hydrogen, from a start that also touches an OH bonded to one Hf; and 2 more. A second learned potential made 181 further searches for saddles and relaxed 200 poses of the adsorbed gas. The path that is given began as the second potential's proposal. 9 of the lowest paths were then tried in DFT. The record gives one that runs downhill from the gas if there is one, and otherwise the lowest, preferring those without side reactions. Each saddle has a negative curvature in DFT, and was followed down on both sides. A lower path, or another reaction altogether, may exist. Any barrier between the gas and the path's start wasn't searched for in DFT.", "zero_point_terms": "They are harmonic, from the vibrations of 17 atoms at and around the reacting bonds, with all the others held. Each is for r²SCAN+rVV10's own states, and needn't suit a method whose value is between others. None is given for a value whose free molecule isn't wholly among those atoms.", "warnings": "The optimiser's points go through the program's interface for dynamics, which can warn of a trajectory's energy whenever the search jumps to an unrelated structure. A real change of electronic state at a given structure shows against its single point, and is then listed as a doubt."}, "known_errors": ["This sort of step missed our check against measurements. Against 4 measured apparent activation energies, of silanes with silica's OH and of water with Al–CH₃, with zero-point terms added, r²SCAN+rVV10 was off by 0.27 eV on average (31% of their mean size), and too low in 2. On the same structures the error was 0.26 eV (30%) in HSE06-D3(BJ), 0.28 eV (33%) in rev-vdW-DF2, 0.48 eV (56%) in RPBE. Of 5 differences over 0.3 eV between those cases, r²SCAN+rVV10 had the right sign in 3, and was off by 0.45 eV (55%) on average. One reference was measured in supercritical CO₂, and one is our slope through two measured rates. No barrier of a metal precursor, or on a nitride, was checked. As a rough test of energies, one molecule's ligand exchanges in r²SCAN+rVV10 released this share of a whole cycle's measured heat, which includes the film's condensation: 72% for Al₂O₃.", "In 97 random steps of this kind, searched with one potential, a second search with twice the tries found a path more than 0.1 eV lower, or one with no barrier, in 16, where barriers averaged 0.9 eV. Three slower ones hadn't ended, and neither search can find a mechanism that wasn't among its routes.", "On our structures, mostly of non-metals, VASP's single points repeated 133 of r²SCAN+rVV10's barriers to 0.008 eV on average (1% of their mean size), and 159 reaction energies to 0.012 eV (1%). A finer k-mesh moved such values by under 0.01 eV on average (under 1%), and by 0.17 eV at most.", "Energies are electronic ones, extrapolated to no smearing, with no zero-point, thermal or entropy terms and no spin–orbit coupling. They hold for this slab and coverage, and the slab's size wasn't varied for this case."], "doubts": ["Some of these results are doubtful; see the notes after them."], "reacting_bonds": {"site_and_mechanism": "at an OH bonded to two Hf, with that group's own hydrogen", "bonds_to_form": ["H118–C144", "Ru127–O115"], "bonds_to_break": ["O115–H118"], "bonds_free_to_break_or_stay": ["Ru127–C144", "Ru127–C145", "Ru127–C148", "Ru127–C149", "Ru127–C150"]}, "outcome": "One saddle was found on the path. The path's largest rise is from the adsorbed complex to the products apart.", "values": [{"quantity": "barrier", "definition": "The energy of the saddle less that of the adsorbed complex. The path itself starts 0.06 eV above the latter, and no barrier between those two was calculated.", "eV": {"r²SCAN+rVV10": 1.98, "HSE06-D3(BJ)": 2.17, "rev-vdW-DF2": 1.83, "RPBE": 1.87, "ωB97M-V": 2.25}, "agreement": "The slab's 4 methods with dispersion span 0.42 eV, or 21% of r²SCAN+rVV10's value.", "zero_point_term_to_add_eV": {"r²SCAN+rVV10": -0.05}}, {"quantity": "saddle's energy from the gas", "definition": "The energy of the saddle less that of the reactants apart. It's negative where the saddle lies below the gas's level.", "eV": {"r²SCAN+rVV10": 0.9, "HSE06-D3(BJ)": 0.86, "rev-vdW-DF2": 0.98, "RPBE": 2.37, "ωB97M-V": 1.12}, "agreement": "The slab's 4 methods with dispersion agree on the sign, and span 0.26 eV, or 29% of r²SCAN+rVV10's value. RPBE, without dispersion, has the same sign as r²SCAN+rVV10."}, {"quantity": "reverse barrier", "definition": "The energy of the saddle less that of the path's end.", "eV": {"r²SCAN+rVV10": 0.39, "HSE06-D3(BJ)": 0.31, "rev-vdW-DF2": 0.29, "RPBE": -0.27, "ωB97M-V": 0.38}, "agreement": "The slab's 4 methods with dispersion span 0.10 eV, or 26% of r²SCAN+rVV10's value. RPBE, without dispersion, has the opposite sign to r²SCAN+rVV10.", "zero_point_term_to_add_eV": {"r²SCAN+rVV10": -0.05}}, {"quantity": "largest rise", "definition": "Each method's own largest rise from one state to a later one, between the reactants and the products, among the states that it calculated. In r²SCAN+rVV10 it's from the adsorbed complex to the products apart.", "eV": {"r²SCAN+rVV10": 2.99, "HSE06-D3(BJ)": 3.18, "rev-vdW-DF2": 2.72, "RPBE": 2.64, "ωB97M-V": 3.21}, "agreement": "The slab's 4 methods with dispersion span 0.49 eV, or 16% of r²SCAN+rVV10's value."}, {"quantity": "adsorption energy", "definition": "The energy of the adsorbed complex less that of the reactants apart. It's negative where the gas binds. The value includes a change of the surface's own, in which Hf107–O121 parted. Only places near the reacting sites were searched.", "eV": {"r²SCAN+rVV10": -1.08, "HSE06-D3(BJ)": -1.31, "rev-vdW-DF2": -0.85, "RPBE": 0.5, "ωB97M-V": -1.13}, "agreement": "The slab's 4 methods with dispersion agree on the sign, and span 0.46 eV, or 43% of r²SCAN+rVV10's value. RPBE, without dispersion, has the opposite sign to r²SCAN+rVV10."}, {"quantity": "reaction energy", "definition": "The energy of the products apart less that of the reactants apart. It's negative where the step releases energy. The surface after was relaxed from this path's end, and may not be in its lowest form.", "eV": {"r²SCAN+rVV10": 1.91, "HSE06-D3(BJ)": 1.87, "rev-vdW-DF2": 1.86, "RPBE": 2.05, "ωB97M-V": 2.08}, "agreement": "The slab's 4 methods with dispersion agree on the sign, and span 0.22 eV, or 12% of r²SCAN+rVV10's value. RPBE, without dispersion, has the same sign as r²SCAN+rVV10."}, {"quantity": "reaction energy to the lowest product found", "definition": "The same equation's energy, to the lowest product of a separate search over sites and conformers, which a learned potential proposed and DFT relaxed. No path to that product was calculated. This case's series take this value. Its route or site, before it relaxed: at an OH bonded to two Hf, with the proton of a neighbour, an OH bonded to one Hf. In it O115 is bonded to Hf108, Hf92 and Ru127; H118 is bonded to O121; O121 is bonded to H118, Hf97 and Hf107; Ru127 is bonded to O115, C132, C134, C128, C129, C133, O110 and O104.", "eV": {"r²SCAN+rVV10": 0.59, "HSE06-D3(BJ)": 0.54, "rev-vdW-DF2": 0.77, "RPBE": 1.57, "ωB97M-V": 0.68}, "agreement": "The slab's 4 methods with dispersion agree on the sign, and span 0.23 eV, or 39% of r²SCAN+rVV10's value. RPBE, without dispersion, has the same sign as r²SCAN+rVV10."}, {"quantity": "reaction energy before anything leaves", "definition": "The energy of the path's end less that of the reactants apart.", "eV": {"r²SCAN+rVV10": 0.51, "HSE06-D3(BJ)": 0.55, "rev-vdW-DF2": 0.69, "RPBE": 2.64, "ωB97M-V": 0.74}, "agreement": "The slab's 4 methods with dispersion agree on the sign, and span 0.23 eV, or 45% of r²SCAN+rVV10's value. RPBE, without dispersion, has the same sign as r²SCAN+rVV10."}, {"quantity": "desorption energy of what leaves", "definition": "The energy of the products apart less that of the path's end. It includes the surface's relaxation afterwards, and no barrier to it was searched for.", "eV": {"r²SCAN+rVV10": 1.41, "HSE06-D3(BJ)": 1.32, "rev-vdW-DF2": 1.18, "RPBE": -0.59, "ωB97M-V": 1.34}, "agreement": "The slab's 4 methods with dispersion agree on the sign, and span 0.23 eV, or 16% of r²SCAN+rVV10's value. RPBE, without dispersion, has the opposite sign to r²SCAN+rVV10."}], "rate_constants": {"about": "log₁₀ of rates in s⁻¹ over one saddle at one site, by harmonic transition-state theory. Each takes its method's energies, and r²SCAN+rVV10's quantum vibrations of the atoms that the zero-point terms cover, with those under 50 cm⁻¹ raised to that. The spread is that of the methods with dispersion. It isn't the whole error, since tunnelling, other paths, anharmonic motion and the other atoms' entropy are left out. None is given where a barrier is too low for the theory, or from a molecule that the method binds by under 3kT. They haven't been checked against measurements, and aren't rates of growth or etching.", "tables": [{"of": "From the adsorbed complex over the saddle. The molecule can desorb instead, so this doesn't rank gases by how readily they react. The products lie above this saddle, so the whole step can be far slower.", "rates": [{"celsius": 100, "log10_per_second": {"r²SCAN+rVV10": -13.3, "HSE06-D3(BJ)": -15.9, "rev-vdW-DF2": -11.4, "RPBE": null, "ωB97M-V": -17.0}, "spread_in_decades": 5.6}, {"celsius": 200, "log10_per_second": {"r²SCAN+rVV10": -7.8, "HSE06-D3(BJ)": -9.9, "rev-vdW-DF2": -6.3, "RPBE": null, "ωB97M-V": -10.7}, "spread_in_decades": 4.4}, {"celsius": 300, "log10_per_second": {"r²SCAN+rVV10": -4.2, "HSE06-D3(BJ)": -5.9, "rev-vdW-DF2": -2.9, "RPBE": null, "ωB97M-V": -6.6}, "spread_in_decades": 3.7}, {"celsius": 400, "log10_per_second": {"r²SCAN+rVV10": -1.7, "HSE06-D3(BJ)": -3.1, "rev-vdW-DF2": -0.6, "RPBE": null, "ωB97M-V": -3.7}, "spread_in_decades": 3.1}]}, {"of": "Backwards from the path's end over the saddle. The molecule can desorb instead, so this doesn't rank gases by how readily they react.", "rates": [{"celsius": 100, "log10_per_second": {"r²SCAN+rVV10": 8.0, "HSE06-D3(BJ)": 9.1, "rev-vdW-DF2": 9.4, "RPBE": null, "ωB97M-V": 8.2}, "spread_in_decades": 1.4}, {"celsius": 200, "log10_per_second": {"r²SCAN+rVV10": 9.1, "HSE06-D3(BJ)": 9.9, "rev-vdW-DF2": 10.1, "RPBE": null, "ωB97M-V": 9.2}, "spread_in_decades": 1.0}, {"celsius": 300, "log10_per_second": {"r²SCAN+rVV10": 9.7, "HSE06-D3(BJ)": 10.4, "rev-vdW-DF2": 10.6, "RPBE": null, "ωB97M-V": 9.9}, "spread_in_decades": 0.9}, {"celsius": 400, "log10_per_second": {"r²SCAN+rVV10": 10.2, "HSE06-D3(BJ)": 10.8, "rev-vdW-DF2": 10.9, "RPBE": null, "ωB97M-V": 10.3}, "spread_in_decades": 0.7}]}]}, "notes": ["The search met a form of the surface 0.03 eV below the one that it began from, and energies count from the lower. A state that doesn't share that form may be too high by about as much."], "states": {"about": "All of these are r²SCAN+rVV10's, unless a key names another method. An atom's number is its place in the cell, and a bonded neighbour is any atom within about 1.3 times the sum of the covalent radii, which at a saddle can be a mere contact. Energies count from the surface before the step, with any arriving gas far away. An imaginary wavenumber is from DFT's curvature along a direction that the optimiser's model gave, so its size is a lower limit. Stiff vibrations are the harmonic ones above 1300 cm⁻¹, of the atoms around the reacting bonds alone. A slab's gap and edges are those of the whole thin slab at its k-points, surface states and underside included, so they aren't the material's own. Where a molecule has no bound empty level, its LUMO is a state of its box. The dipole is the whole cell's, and is positive where its positive end is on top.", "in_order": [{"state": "the surface before the step", "is": "a minimum", "lengths_Å": {"O115–H118": 0.96}, "stiff_vibrations_per_cm": [3795], "bonded_neighbours_Å": {"O115": "H118 0.96, Hf108 2.15, Hf92 2.20", "H118": "O115 0.96"}, "bader_charges_e": {"O115": -1.27, "H118": 0.58}, "gap_eV": {"r²SCAN+rVV10": 4.83, "HSE06-D3(BJ)": 5.91}, "band_edges_from_the_vacuum_eV": {"r²SCAN+rVV10": {"highest_filled": -6.82, "lowest_empty": -1.98}, "HSE06-D3(BJ)": {"highest_filled": -7.52, "lowest_empty": -1.61}}, "dipole_e_Å": 0.14}, {"state": "the arriving gas", "is": "a molecule of RuC₁₄H₁₈", "lengths_Å": {"Ru127–C144": 2.18, "Ru127–C145": 2.19, "Ru127–C148": 2.18, "Ru127–C149": 2.18, "Ru127–C150": 2.18}, "bonded_neighbours_Å": {"Ru127": "10 C at 2.18 to 2.19", "C144": "H151 1.08, C150 1.43, C145 1.43, Ru127 2.18", "C145": "C148 1.43, C144 1.43, C146 1.50, Ru127 2.19", "C148": "H157 1.08, C149 1.43, C145 1.43, Ru127 2.18", "C149": "H158 1.08, C150 1.43, C148 1.43, Ru127 2.18", "C150": "H159 1.08, C149 1.43, C144 1.43, Ru127 2.18"}, "bader_charges_e": {"Ru127": 0.66, "C144": -0.12, "C145": -0.1, "C148": -0.12, "C149": -0.11, "C150": -0.11}, "homo_lumo_gap_eV": {"r²SCAN+rVV10": 4.27, "HSE06-D3(BJ)": 5.0}}, {"state": "the adsorbed complex", "is": "a minimum off the path, the lowest that was found with the gas whole, which may lie at another site", "energy_eV": -1.08, "lengths_Å": {"Ru127–C144": 2.18, "Ru127–C145": 2.18, "Ru127–C148": 2.17, "Ru127–C149": 2.18, "Ru127–C150": 2.18, "C133–Hf101": 3.24, "C132–Hf101": 3.25}, "bonded_neighbours_Å": {"Hf101": "O80 1.99, O105 2.12, O113 2.12, O95 2.13, O111 2.15, O89 2.25", "Ru127": "10 C at 2.15 to 2.19", "C132": "H141 1.08, C129 1.43, C133 1.44, Ru127 2.15", "C133": "H142 1.08, C134 1.43, C132 1.44, Ru127 2.17", "C144": "H151 1.08, C150 1.43, C145 1.43, Ru127 2.18", "C145": "C148 1.43, C144 1.43, C146 1.50, Ru127 2.18", "C148": "H157 1.08, C149 1.43, C145 1.43, Ru127 2.17", "C149": "H158 1.08, C150 1.43, C148 1.43, Ru127 2.18", "C150": "H159 1.08, C149 1.43, C144 1.43, Ru127 2.18"}, "bader_charges_e": {"Hf101": 2.7, "Ru127": 0.67, "C132": -0.16, "C133": -0.18, "C144": -0.12, "C145": -0.09, "C148": -0.12, "C149": -0.11, "C150": -0.11, "sum over the atoms from the gas": 0.01}, "gap_eV": {"r²SCAN+rVV10": 3.03, "HSE06-D3(BJ)": 4.18}, "dipole_e_Å": 0.23, "other_bonds_since_the_reactants": "Hf107–O121 parted"}, {"state": "the path's start", "is": "a minimum", "energy_eV": -1.02, "lengths_Å": {"H118–C144": 2.48, "Ru127–O115": 3.62, "O115–H118": 0.97, "Ru127–C144": 2.18, "Ru127–C145": 2.19, "Ru127–C148": 2.18, "Ru127–C149": 2.18, "Ru127–C150": 2.19}}, {"state": "the saddle", "is": "a saddle", "energy_eV": 0.9, "lengths_Å": {"H118–C144": 1.11, "Ru127–O115": 2.98, "O115–H118": 2.01, "Ru127–C144": 2.47, "Ru127–C145": 2.28, "Ru127–C148": 2.21, "Ru127–C149": 2.17, "Ru127–C150": 2.21}, "angles_deg": {"O115–H118–C144": 153, "Ru127–C144–H118": 80, "H118–O115–Ru127": 57, "C144–Ru127–O115": 67, "C145–Ru127–O115": 83, "C148–Ru127–O115": 119, "C149–Ru127–O115": 127, "C150–Ru127–O115": 92}, "imaginary_wavenumber_per_cm": 37, "bonded_neighbours_Å": {"O115": "Hf108 2.02, Hf92 2.02", "H118": "C144 1.11", "Ru127": "10 C at 2.11 to 2.47", "C144": "H151 1.11, H118 1.11, C150 1.49, C145 1.51, Ru127 2.47", "C145": "C148 1.40, C146 1.49, C144 1.51, Ru127 2.28", "C148": "H157 1.08, C145 1.40, C149 1.44, Ru127 2.21", "C149": "H158 1.08, C150 1.40, C148 1.44, Ru127 2.17", "C150": "H159 1.08, C149 1.40, C144 1.49, Ru127 2.21"}, "bader_charges_e": {"O115": -1.29, "H118": 0.15, "Ru127": 0.77, "C144": -0.09, "C145": -0.1, "C148": -0.1, "C149": -0.09, "C150": -0.12}, "gap_eV": {"r²SCAN+rVV10": 2.38, "HSE06-D3(BJ)": 3.48}, "dipole_e_Å": 1.35}, {"state": "the path's end", "is": "a minimum", "energy_eV": 0.51, "lengths_Å": {"H118–C144": 1.09, "Ru127–O115": 2.25, "O115–H118": 2.36, "Ru127–C144": 2.77, "Ru127–C145": 2.41, "Ru127–C148": 2.22, "Ru127–C149": 2.13, "Ru127–C150": 2.22}, "bonded_neighbours_Å": {"O115": "Hf108 2.08, Hf92 2.11, Ru127 2.25", "H118": "C144 1.09", "Ru127": "9 C at 2.13 to 2.41, O115 2.25", "C144": "H118 1.09, H151 1.10, C150 1.50, C145 1.52", "C145": "C148 1.40, C146 1.49, C144 1.52, Ru127 2.41", "C148": "H157 1.08, C145 1.40, C149 1.44, Ru127 2.22", "C149": "H158 1.08, C150 1.41, C148 1.44, Ru127 2.13", "C150": "H159 1.08, C149 1.41, C144 1.50, Ru127 2.22"}, "bader_charges_e": {"O115": -1.27, "H118": 0.07, "Ru127": 0.84, "C144": 0.04, "C145": -0.07, "C148": -0.1, "C149": -0.1, "C150": -0.1}, "gap_eV": {"r²SCAN+rVV10": 2.77, "HSE06-D3(BJ)": 3.87}, "dipole_e_Å": 1.15}, {"state": "the surface after the step", "is": "a minimum", "lengths_Å": {"Ru127–O115": 1.88}, "bonded_neighbours_Å": {"O115": "Ru127 1.88, Hf92 2.13, Hf108 2.15", "Ru127": "O115 1.88, C132 2.09, C133 2.11, C129 2.13, C134 2.14, C128 2.16"}, "bader_charges_e": {"O115": -1.23, "Ru127": 0.7}, "gap_eV": {"r²SCAN+rVV10": 2.18, "HSE06-D3(BJ)": 3.36}, "band_edges_from_the_vacuum_eV": {"r²SCAN+rVV10": {"highest_filled": -4.86, "lowest_empty": -2.67}, "HSE06-D3(BJ)": {"highest_filled": -5.5, "lowest_empty": -2.14}}, "dipole_e_Å": 0.68}, {"state": "the leaving gas", "is": "a molecule of C₇H₁₀", "lengths_Å": {"H118–C144": 1.1}, "bonded_neighbours_Å": {"H118": "C144 1.10", "C144": "H118 1.10, H151 1.10, C150 1.50, C145 1.50", "C145": "C148 1.35, C146 1.49, C144 1.50", "C148": "H157 1.08, C145 1.35, C149 1.46", "C149": "H158 1.08, C150 1.35, C148 1.46", "C150": "H159 1.08, C149 1.35, C144 1.50"}, "bader_charges_e": {"H118": 0.02, "C144": 0.01, "C145": -0.04, "C148": -0.05, "C149": -0.04, "C150": -0.05}, "homo_lumo_gap_eV": {"r²SCAN+rVV10": 3.97, "HSE06-D3(BJ)": 4.79}}]}, "structures": {"about": "Positions in Å of the reacting groups and the atoms that hold them, with the vacuum along +z. The slab is periodic in its plane, so two bonded atoms may be printed a cell apart. The minima and saddles are r²SCAN+rVV10's.", "the path's start": "Hf92 7.76 5.36 14.49; Hf108 5.02 7.17 15.08; O115 6.67 6.28 16.10; H118 6.92 6.12 17.02; Ru127 8.00 5.85 19.43; C128 9.18 7.39 20.42; C129 9.70 7.19 19.10; C130 11.10 6.81 18.73; C131 11.97 8.03 18.45; C132 8.65 7.52 18.19; C133 7.50 7.92 18.93; C134 7.83 7.84 20.32; H135 9.73 7.22 21.33; H136 11.54 6.21 19.54; H137 11.08 6.15 17.85; H138 12.97 7.73 18.15; H139 12.04 8.67 19.33; H140 11.54 8.63 17.64; H141 8.73 7.48 17.11; H142 6.56 8.26 18.52; H143 7.17 8.08 21.14; C144 7.41 4.07 18.33; C145 8.61 3.78 19.06; C146 9.91 3.34 18.46; C147 11.04 3.16 19.47; C148 8.30 3.95 20.45; C149 6.93 4.34 20.57; C150 6.37 4.40 19.26; H151 7.28 3.97 17.26; H152 9.77 2.40 17.91; H153 10.21 4.09 17.72; H154 10.81 2.35 20.16; H155 11.20 4.07 20.04; H156 11.97 2.91 18.95; H157 8.99 3.82 21.27; H158 6.40 4.53 21.49; H159 5.35 4.65 19.01", "the saddle": "Hf92 7.70 5.43 14.58; Hf108 5.09 7.13 15.12; O115 6.64 6.27 16.08; H118 6.17 4.63 17.14; Ru127 6.18 6.32 19.02; C128 6.53 7.81 20.48; C129 7.46 8.09 19.41; C130 8.94 8.17 19.50; C131 9.41 9.59 19.83; C132 6.67 8.35 18.27; C133 5.27 8.27 18.60; C134 5.19 7.95 19.98; H135 6.81 7.57 21.50; H136 9.30 7.47 20.26; H137 9.38 7.86 18.54; H138 10.50 9.62 19.90; H139 8.99 9.93 20.78; H140 9.11 10.28 19.04; H141 7.04 8.51 17.27; H142 4.45 8.47 17.93; H143 4.28 7.83 20.55; C144 6.12 4.04 18.08; C145 7.31 4.33 18.96; C146 8.71 4.16 18.49; C147 9.77 4.32 19.57; C148 6.86 4.61 20.25; C149 5.42 4.69 20.25; C150 4.97 4.47 18.94; H151 6.13 2.98 17.74; H152 8.77 3.17 18.04; H153 8.89 4.86 17.67; H154 9.67 3.57 20.35; H155 9.73 5.30 20.03; H156 10.77 4.21 19.13; H157 7.49 4.78 21.12; H158 4.81 4.89 21.12; H159 3.93 4.44 18.65", "the path's end": "Hf92 7.71 5.41 14.60; Hf108 5.07 7.14 15.17; O115 6.64 6.25 16.21; H118 6.00 4.07 16.85; Ru127 6.45 6.63 18.42; C128 6.86 7.94 20.10; C129 7.92 8.21 19.17; C130 9.39 8.16 19.40; C131 9.91 9.50 19.93; C132 7.29 8.66 17.99; C133 5.87 8.73 18.17; C134 5.60 8.29 19.49; H135 6.99 7.57 21.10; H136 9.63 7.36 20.11; H137 9.89 7.92 18.46; H138 10.98 9.45 20.11; H139 9.41 9.78 20.86; H140 9.72 10.28 19.19; H141 7.85 8.93 17.12; H142 5.13 9.08 17.46; H143 4.63 8.23 19.95; C144 5.89 3.96 17.92; C145 7.18 4.34 18.62; C146 8.51 3.78 18.26; C147 9.72 4.56 18.77; C148 6.87 4.97 19.83; C149 5.48 5.34 19.80; C150 4.97 4.98 18.53; H151 5.62 2.92 18.14; H152 8.54 2.75 18.63; H153 8.56 3.70 17.17; H154 9.73 4.62 19.86; H155 9.71 5.57 18.36; H156 10.65 4.08 18.46; H157 7.55 5.17 20.64; H158 4.93 5.80 20.61; H159 3.94 5.13 18.26"}, "notes_on_the_results": {"doubts": ["This path's product lies 1.3 eV above the lowest that was found in r²SCAN+rVV10, so the rise to it is this path's alone, and the step's may be far lower."]}, "run_times": ["search for the step's paths with the learned potential PET-MAD and D3(BJ) (159 atoms): 11,407 s on 16 vCPUs (Intel Xeon).", "first guesses at the step's saddles with the learned potential PET-MAD and D3(BJ), 2 runs (159 atoms): 512 to 696 s each on 16 vCPUs (AMD EPYC, Intel Xeon).", "searches for saddles and their ends with a learned potential, and not DFT, 3 runs (159 atoms): 29 to 574 s each on one shared H100.", "turning groups about their bonds, with no energies: 5 s on 4 vCPUs (AMD EPYC).", "relaxations with a learned potential, and not DFT, 2 runs (142 to 159 atoms): 45 to 52 s each on one shared H100.", "checks of the proposed structures with the learned potential PET-MAD and D3(BJ), 2 runs (159 atoms): 101 to 546 s each on 8 vCPUs (AMD EPYC).", "r²SCAN+rVV10 relaxation in our DFT code, with the learned potential PET-MAD choosing the steps, 11 runs (126 to 159 atoms): 46 to 648 s each on 16 vCPUs (AMD EPYC, Intel Xeon).", "r²SCAN+rVV10 single point in our DFT code, with a search for lower electronic states, 14 runs (126 to 159 atoms): 105 to 1,070 s each on 16 vCPUs (AMD EPYC, Intel Xeon).", "r²SCAN+rVV10 relaxation of a molecule in our DFT code, with the learned potential PET-MAD choosing the steps, 2 runs (33 atoms): 130 to 612 s each on 16 vCPUs (AMD EPYC).", "r²SCAN+rVV10 single point of a molecule in our DFT code, with a search for lower electronic states (33 atoms): 80 s on 16 vCPUs (AMD EPYC).", "r²SCAN+rVV10 search for saddles and their ends in our DFT code, with the learned potential PET-MAD choosing the steps (159 atoms): 2,164 s on 16 vCPUs (AMD EPYC).", "search for the lowest product with the learned potential PET-MAD and D3(BJ) (159 atoms): 582 s on 16 vCPUs (Intel Xeon).", "r²SCAN+rVV10 relaxation of a molecule in our DFT code, with the learned potential PET-MAD choosing the steps, 2 runs (17 atoms): 53 to 55 s each on 8 vCPUs (Intel Xeon).", "r²SCAN+rVV10 single point of a molecule in our DFT code, with a search for lower electronic states, 2 runs (17 atoms): 72 to 98 s each on 8 vCPUs (Intel Xeon).", "rev-vdW-DF2 single point in our DFT code, with a search for lower electronic states, 2 runs (126 to 142 atoms): 54 to 73 s each on 16 vCPUs (AMD EPYC).", "RPBE single point in our DFT code, with a search for lower electronic states, 2 runs (126 to 142 atoms): 72 to 179 s each on 16 vCPUs (AMD EPYC, Intel Xeon).", "HSE06-D3(BJ) single point in our DFT code, with a search for lower electronic states, 2 runs (126 to 142 atoms): 21 to 28 s each on one H100.", "ωB97M-V single point in our DFT code, with a search for lower electronic states, 2 runs (126 to 142 atoms): 60 to 75 s each on one H100.", "rev-vdW-DF2 single point of a molecule in our DFT code, with a search for lower electronic states (33 atoms): 36 s on 16 vCPUs (AMD EPYC).", "RPBE single point of a molecule in our DFT code, with a search for lower electronic states (33 atoms): 23 s on 16 vCPUs (Intel Xeon).", "HSE06-D3(BJ) single point of a molecule in our DFT code, with a search for lower electronic states (33 atoms): 17 s on one H200.", "ωB97M-V single point of a molecule in our DFT code, with a search for lower electronic states (33 atoms): 23 s on one H200.", "rev-vdW-DF2 single point of a molecule in our DFT code, with a search for lower electronic states (17 atoms): 20 s on 8 vCPUs (AMD EPYC).", "RPBE single point of a molecule in our DFT code, with a search for lower electronic states (17 atoms): 10 s on 8 vCPUs (AMD EPYC).", "HSE06-D3(BJ) single point of a molecule in our DFT code, with a search for lower electronic states (17 atoms): 30 s on 8 vCPUs (AMD EPYC).", "ωB97M-V single point of a molecule in our DFT code, with a search for lower electronic states (17 atoms): 235 s on 8 vCPUs (Intel Xeon).", "rev-vdW-DF2 single points on 4 structures in our DFT code, with a search for lower electronic states (159 atoms): 1,376 s on 16 vCPUs (Intel Xeon).", "RPBE single points on 4 structures in our DFT code, with a search for lower electronic states (159 atoms): 211 s on 16 vCPUs (AMD EPYC).", "HSE06-D3(BJ) single points on 4 structures in our DFT code, with a search for lower electronic states (159 atoms): 106 s on one H100.", "ωB97M-V single points on 4 structures in our DFT code, with a search for lower electronic states (159 atoms): 19,291 s on 16 vCPUs (Intel Xeon).", "r²SCAN+rVV10 force constants by finite differences in our DFT code, 6 runs (33 to 159 atoms): 309 to 4,113 s each on 16 vCPUs (AMD EPYC, Intel Xeon).", "r²SCAN+rVV10 force constants by finite differences in our DFT code (17 atoms): 245 s on 8 vCPUs (AMD EPYC)."]}